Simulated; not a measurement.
{"material": "amorphous SiO₂/largely crystalline HfO₂ with an oxide layer of Pm, at 10.9×10¹⁴ cations/cm²", "family": "thinner and thicker dipole layers between amorphous silica and largely crystalline hafnia", "design": {"dopant": "Pm", "codopant": null, "share": 50, "cations": 12}, "added_cations_1e14_per_cm2": {"Pm": 10.88}, "method": "Learned potentials made this structure. NEP89 quenched the two films, and PET-MAD relaxed them, and then, with every mass set to 25 u, melted the middle of the stack at 5000 K, held it at 3200 K for 4.5 ps, cooled it to 1400 K in 9 ps and then to 100 K, and relaxed it. r²SCAN in our DFT code at 500 eV (PAW, Γ point, dipole correction) then relaxed it for up to 12 steps, towards 0.12 eV/Å. Atoms tagged 0 stayed where the potentials put them, and those tagged 2 moved as one body. The undoped stacks' and crystalline oxides' values were calculated beforehand in our DFT code, with the same PAW files. A threshold shift is the vacuum step of a blank, which is the same stack with a layer of HfO₂, less this stack's. The learned potential is poor for open 4f shells, so it melted La in place of Pm, and only the DFT relaxation tells the two apart. There Pm is trivalent, with its 4f electrons held in the core, so their levels are left out of the gap. The blank's layer has as many cations as this one. What HSE06 adds to the blank is taken from a blank with eight. No cell was tested for whether bonds still join the silica to the hafnia.", "check_against_measurements": "At this dose the method failed its check. With La, Al and Y, mean shifts from the blank were 0.37 V off, where predicting no shift gives 0.29, though the three came out in the measured order. From the stack with no layer, which wasn't the check's zero, they were 0.20 V off. The measured values were interpolated or scaled from other doses, and the other elements and quantities are unchecked at this one. No measured shift was compared for Pm.", "limits": "There is no silicon channel, gate metal or fixed charge, and the layer was put at the interface by hand. The potentials have no explicit long-range electrostatics. PET-MAD's energies favour large dipoles more than r²SCAN's do, so it probably exaggerates differences between layers. The slab's free faces can set its gap. The melt's height is fixed by an assumed volume for each oxide, which the added thickness mostly repeats.", "note": "This is one small glass. Its step scatters from glass to glass by 0.6 to 1.2 V, depending on the layer, so only the mean of many is a prediction. A state's shares are as our DFT code divides it among the atoms, and another division would give other shares.", "caution": "Some of these results are doubtful; see the notes after them.", "zero_of_the_shifts": "The blank only adds HfO₂ to HfO₂, which should shift nothing, yet its vacuum step lies 0.41 ± 0.05 V from that of the stack with no layer, for an unknown cause. So the zero of these shifts is unsure by about that much, and those from the blank were mostly more negative than the measured ones.", "threshold_shift_of_all_cells_V": {"mean": -0.833, "standard_error": 0.078, "cells": 128, "mean_from_the_stack_with_no_layer": -0.423}, "r2SCAN": {"vacuum_step_hafnia_less_silica_eV": -1.909, "slab_gap_eV": 3.765, "highest_filled_state_shares": {"O": 0.95, "Si": 0.04, "Hf": 0.0, "Pm": 0.01}, "lowest_empty_state_shares": {"O": 0.4, "Si": 0.0, "Hf": 0.6, "Pm": 0.0}, "threshold_shift_V": 0.195, "largest_force_left_eV_per_angstrom": 0.111, "dopants": {"Pm": {"effective_coordination_number": 5.34, "oxygen_bond_angstrom": 2.378, "share_of_its_oxygens_on_Si": 0.54, "share_of_its_oxygens_on_Hf": 0.38}}, "Si_O_Si_bridges": 40, "oxygens_on_one_Si": 17, "O_O_bonds": 0}, "structure_from_the_learned_potentials": {"cell_angstrom": [10.5, 10.5, 31.0], "elements": "O Si Si O O Si Si O O Si O O O O O O Si Si O O O O O Si O O O O O Si O O Si Si Si O O O O O Si O Si O O Si O Si O O O O O O Si Si Si O Si O Si O O O O O Si Si Si O O O O O O O Hf O O Hf Hf O Hf O Hf O O Hf O O O Hf O O Hf O Hf O O Hf O O O O Hf O O O Hf Hf O O O Hf O Hf O Hf O O O Hf O Hf O Hf O O O Hf O O Hf O O Hf O Hf O O O Hf O O O Pm O O O O Pm Pm Pm Pm Pm O O Pm O O Pm O Pm O Pm Pm O O O O O O Pm O", "tags": "011101101001001000001100111100000101100011010011010001100011010011011000122121121211212112122221111211222212211222212111211221121211122122112122111111111111111111111111111111", "positions_angstrom": [[3.617, 1.126, 7.47], [1.218, 2.078, 10.882], [5.713, 9.722, 12.28], [7.855, 0.74, 10.094], [2.63, 7.328, 5.643], [4.658, 5.222, 12.549], [10.349, 8.71, 15.374], [6.095, 4.151, 5.88], [7.163, 6.802, 10.402], [1.507, 3.139, 6.266], [9.418, 0.23, 6.097], [9.593, 7.769, 10.82], [2.141, 4.634, 6.027], [0.182, 6.115, 6.089], [6.248, 2.861, 10.22], [10.441, 2.784, 5.934], [6.279, 2.517, 6.07], [1.749, 6.162, 6.419], [7.219, 9.412, 6.949], [8.988, 1.961, 8.02], [10.208, 10.273, 14.937], [1.333, 8.037, 15.247], [2.459, 2.173, 5.369], [8.832, 9.543, 7.05], [9.129, 5.23, 11.006], [1.748, 8.123, 10.066], [10.221, 4.514, 13.321], [0.972, 6.208, 11.803], [9.32, 8.074, 6.654], [2.61, 7.685, 8.739], [4.846, 8.746, 6.41], [6.202, 2.205, 7.669], [6.778, 5.261, 6.871], [2.901, 2.42, 16.356], [9.443, 6.507, 7.025], [10.421, 1.226, 10.221], [0.712, 8.859, 12.418], [1.699, 2.822, 7.861], [9.465, 6.393, 8.657], [7.808, 2.2, 5.619], [8.73, 6.555, 10.108], [4.941, 6.046, 11.194], [3.26, 8.761, 6.186], [0.781, 3.648, 10.948], [5.09, 1.649, 5.354], [9.194, 1.832, 6.395], [1.353, 1.44, 12.347], [0.701, 7.762, 11.258], [9.324, 9.931, 8.548], [3.288, 1.003, 15.645], [3.969, 6.852, 9.052], [2.619, 8.9, 7.664], [6.53, 4.688, 8.37], [10.229, 8.716, 17.029], [6.92, 1.648, 11.062], [3.077, 2.262, 8.497], [6.088, 8.315, 7.316], [6.265, 6.781, 6.826], [0.022, 4.836, 11.77], [5.752, 9.759, 16.759], [3.602, 1.123, 5.839], [4.06, 3.75, 12.339], [8.343, 5.433, 6.526], [1.749, 6.509, 8.027], [5.658, 0.739, 11.584], [5.235, 8.497, 11.328], [5.746, 3.326, 8.748], [9.186, 0.892, 9.206], [5.388, 7.299, 10.136], [5.972, 8.356, 8.949], [3.092, 10.142, 5.336], [4.138, 3.494, 8.597], [4.043, 9.737, 21.694], [0.328, 7.964, 23.64], [0.377, 9.715, 25.595], [9.072, 8.346, 20.652], [1.742, 9.713, 24.12], [4.306, 4.797, 19.775], [7.154, 4.486, 20.171], [6.991, 2.706, 24.139], [0.294, 7.807, 21.436], [5.58, 0.961, 23.65], [0.342, 1.073, 21.452], [9.82, 3.0, 20.811], [9.583, 4.457, 25.231], [1.317, 7.569, 19.65], [8.435, 9.711, 25.66], [0.463, 4.448, 21.523], [4.307, 2.751, 21.445], [8.103, 4.456, 23.852], [1.264, 0.752, 19.733], [6.991, 6.207, 24.138], [3.178, 9.711, 25.654], [8.437, 6.21, 25.66], [1.742, 2.712, 24.117], [6.739, 6.308, 21.993], [5.249, 8.052, 21.56], [6.771, 2.698, 22.033], [8.266, 2.477, 18.365], [6.994, 9.708, 24.134], [1.216, 9.636, 21.784], [3.883, 7.919, 19.959], [5.621, 2.706, 25.611], [5.576, 4.456, 23.652], [1.741, 6.213, 24.12], [2.857, 7.964, 23.836], [9.633, 5.963, 21.285], [8.106, 7.958, 23.847], [9.581, 7.959, 25.23], [7.937, 2.55, 20.319], [8.304, 6.437, 18.375], [5.577, 7.952, 23.652], [8.436, 2.706, 25.664], [9.583, 0.96, 25.229], [5.622, 6.205, 25.611], [1.466, 7.496, 17.435], [0.326, 4.462, 23.639], [5.173, 0.939, 21.504], [6.578, 8.038, 19.926], [2.884, 3.581, 15.195], [0.378, 2.712, 25.596], [5.472, 4.469, 21.487], [6.637, 9.724, 21.958], [4.324, 4.46, 25.232], [5.621, 9.709, 25.601], [2.98, 6.175, 20.353], [1.603, 6.252, 21.996], [2.86, 0.961, 23.834], [8.971, 0.675, 20.922], [4.325, 7.96, 25.232], [4.254, 6.203, 21.895], [7.448, 4.988, 15.92], [2.76, 9.698, 19.794], [2.856, 4.465, 23.836], [0.377, 6.21, 25.597], [7.728, 9.794, 20.101], [0.331, 0.966, 23.638], [4.326, 0.959, 25.231], [5.869, 2.48, 15.052], [1.528, 2.678, 21.993], [8.108, 0.959, 23.844], [7.929, 6.466, 20.308], [3.179, 2.712, 25.647], [3.179, 6.214, 25.652], [6.0, 7.391, 15.224], [9.8, 0.096, 12.636], [9.057, 7.876, 14.825], [3.174, 6.732, 16.65], [7.916, 1.99, 12.275], [7.253, 9.419, 12.747], [6.078, 1.387, 17.221], [3.979, 8.966, 15.61], [7.333, 7.158, 13.318], [5.078, 5.167, 15.707], [7.851, 3.36, 14.181], [2.57, 1.811, 9.986], [4.672, 9.921, 13.508], [10.104, 0.922, 17.203], [8.127, 10.101, 18.179], [4.131, 2.855, 17.389], [2.9, 2.772, 19.442], [9.201, 2.499, 15.842], [9.155, 4.492, 17.313], [2.527, 9.256, 17.848], [3.936, 1.826, 13.463], [7.547, 8.131, 16.908], [3.75, 5.986, 13.712], [4.026, 0.688, 19.614], [0.53, 5.821, 16.745], [1.555, 2.352, 17.27], [6.116, 5.103, 13.376], [1.555, 4.705, 19.888], [1.587, 5.581, 14.6], [6.527, 1.04, 19.951]]}, "structure_after_r2SCAN": {"cell_angstrom": [10.5, 10.5, 31.0], "elements": "O Si Si O O Si Si O O Si O O O O O O Si Si O O O O O Si O O O O O Si O O Si Si Si O O O O O Si O Si O O Si O Si O O O O O O Si Si Si O Si O Si O O O O O Si Si Si O O O O O O O Hf O O Hf Hf O Hf O Hf O O Hf O O O Hf O O Hf O Hf O O Hf O O O O Hf O O O Hf Hf O O O Hf O Hf O Hf O O O Hf O Hf O Hf O O O Hf O O Hf O O Hf O Hf O O O Hf O O O Pm O O O O Pm Pm Pm Pm Pm O O Pm O O Pm O Pm O Pm Pm O O O O O O Pm O", "tags": "011101101001001000001100111100000101100011010011010001100011010011011000122121121211212112122221111211222212211222212111211221121211122122112122111111111111111111111111111111", "positions_angstrom": [[3.617, 1.126, 7.47], [1.211, 2.118, 10.834], [5.627, 9.642, 12.193], [7.784, 0.662, 9.978], [2.63, 7.328, 5.643], [4.715, 5.036, 12.285], [10.325, 8.578, 15.036], [6.095, 4.151, 5.88], [7.187, 6.833, 10.422], [1.507, 3.139, 6.266], [9.418, 0.23, 6.097], [9.588, 7.757, 10.8], [2.141, 4.634, 6.027], [0.182, 6.115, 6.089], [6.278, 2.832, 10.199], [10.441, 2.784, 5.934], [6.279, 2.517, 6.07], [1.749, 6.162, 6.419], [7.219, 9.412, 6.949], [8.988, 1.961, 8.02], [10.214, 10.185, 14.746], [1.289, 7.87, 14.851], [2.459, 2.173, 5.369], [8.832, 9.543, 7.05], [9.118, 5.219, 10.985], [1.751, 8.127, 10.058], [10.265, 4.476, 13.246], [0.958, 6.253, 11.806], [9.32, 8.074, 6.654], [2.61, 7.685, 8.739], [4.846, 8.746, 6.41], [6.202, 2.205, 7.669], [6.778, 5.261, 6.871], [2.929, 2.361, 16.014], [9.443, 6.507, 7.025], [10.373, 1.266, 10.234], [0.643, 8.978, 12.32], [1.699, 2.822, 7.861], [9.465, 6.393, 8.657], [7.808, 2.2, 5.619], [8.734, 6.556, 10.093], [5.008, 5.877, 10.959], [3.26, 8.761, 6.186], [0.815, 3.7, 10.859], [5.09, 1.649, 5.354], [9.194, 1.832, 6.395], [1.356, 1.513, 12.315], [0.68, 7.815, 11.237], [9.324, 9.931, 8.548], [3.37, 0.918, 15.402], [3.969, 6.852, 9.052], [2.619, 8.9, 7.664], [6.53, 4.688, 8.37], [10.202, 8.497, 16.68], [6.886, 1.546, 10.975], [3.077, 2.262, 8.497], [6.088, 8.315, 7.316], [6.265, 6.781, 6.826], [0.033, 4.857, 11.709], [5.758, 9.67, 16.478], [3.602, 1.123, 5.839], [4.182, 3.553, 12.06], [8.343, 5.433, 6.526], [1.749, 6.509, 8.027], [5.599, 0.656, 11.471], [5.152, 8.364, 11.306], [5.746, 3.326, 8.748], [9.16, 0.884, 9.194], [5.366, 7.248, 10.071], [5.972, 8.356, 8.949], [3.092, 10.142, 5.336], [4.138, 3.494, 8.597], [4.093, 9.708, 21.127], [0.355, 7.944, 23.046], [0.404, 9.695, 25.001], [9.114, 8.334, 20.07], [1.77, 9.693, 23.526], [4.351, 4.743, 19.214], [7.199, 4.465, 19.62], [7.019, 2.687, 23.545], [0.322, 7.784, 20.868], [5.607, 0.942, 23.056], [0.372, 1.066, 20.873], [9.845, 2.981, 20.294], [9.61, 4.438, 24.637], [1.368, 7.529, 19.143], [8.462, 9.691, 25.066], [0.512, 4.437, 20.934], [4.342, 2.724, 20.887], [8.13, 4.436, 23.258], [1.317, 0.747, 19.187], [7.019, 6.188, 23.544], [3.205, 9.692, 25.061], [8.464, 6.191, 25.066], [1.77, 2.692, 23.524], [6.776, 6.308, 21.406], [5.307, 8.03, 20.955], [6.798, 2.656, 21.45], [8.375, 2.48, 17.815], [7.022, 9.689, 23.54], [1.259, 9.619, 21.218], [3.938, 7.894, 19.392], [5.649, 2.687, 25.017], [5.603, 4.436, 23.058], [1.768, 6.194, 23.526], [2.885, 7.944, 23.242], [9.686, 5.948, 20.705], [8.133, 7.939, 23.253], [9.609, 7.94, 24.636], [7.985, 2.534, 19.743], [8.348, 6.375, 17.821], [5.604, 7.932, 23.058], [8.463, 2.686, 25.07], [9.611, 0.94, 24.635], [5.649, 6.185, 25.017], [1.449, 7.356, 16.994], [0.353, 4.442, 23.045], [5.216, 0.918, 20.905], [6.638, 8.027, 19.301], [2.912, 3.466, 14.807], [0.406, 2.693, 25.002], [5.518, 4.439, 20.891], [6.68, 9.71, 21.358], [4.352, 4.441, 24.638], [5.648, 9.689, 25.007], [3.049, 6.142, 19.779], [1.655, 6.228, 21.423], [2.887, 0.941, 23.24], [9.008, 0.658, 20.338], [4.352, 7.94, 24.638], [4.302, 6.174, 21.319], [7.388, 4.906, 15.546], [2.791, 9.684, 19.244], [2.883, 4.445, 23.242], [0.405, 6.191, 25.003], [7.782, 9.789, 19.5], [0.358, 0.947, 23.044], [4.353, 0.94, 24.637], [5.881, 2.313, 14.677], [1.583, 2.663, 21.398], [8.136, 0.939, 23.25], [7.986, 6.457, 19.727], [3.206, 2.692, 25.053], [3.206, 6.194, 25.058], [5.947, 7.34, 14.95], [9.873, 0.278, 12.593], [8.989, 7.812, 14.484], [3.198, 6.606, 16.238], [7.939, 1.838, 12.159], [7.137, 9.351, 12.693], [6.008, 1.314, 16.762], [4.02, 8.874, 15.386], [7.292, 7.128, 13.046], [5.073, 5.176, 15.332], [7.739, 3.324, 13.87], [2.556, 1.775, 9.966], [4.518, 9.873, 13.344], [10.07, 0.968, 16.731], [8.212, 10.127, 17.599], [4.165, 2.849, 17.021], [2.926, 2.749, 18.976], [9.258, 2.463, 15.311], [9.144, 4.453, 16.751], [2.548, 9.16, 17.338], [3.926, 1.704, 13.25], [7.553, 8.112, 16.49], [3.786, 5.8, 13.424], [4.051, 0.683, 19.066], [0.584, 5.637, 16.366], [1.576, 2.308, 16.912], [6.167, 5.018, 13.125], [1.622, 4.662, 19.328], [1.678, 5.464, 14.314], [6.568, 1.033, 19.339]]}, "notes_on_the_results": {"known_limit": "Where our DFT code holds a lanthanide's 4f shell in the core, it uses pslibrary's PAW files with an added f projector. That projector was set by agreement with VASP, so a repeat in VASP isn't wholly independent. "}, "run_times": ["melt and quench of 2 cells with the learned potential PET-MAD, 64 runs (174 atoms): 4,081 to 6,000 s each on 4 vCPUs (AMD EPYC).", "r²SCAN relaxation in our DFT code, 128 runs (174 atoms): 169 to 997 s each on 16 vCPUs (AMD EPYC, Intel Xeon).", "HSE06 single point in our DFT code, 4 runs (174 atoms): 548 to 1,548 s each on 16 vCPUs (AMD EPYC, Intel Xeon)."]}